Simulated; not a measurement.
{"title": "Surface group's replacement, on Si(100)-(2×1), with one NH₂ and one H on each dimer, and every NH₂ on the same side of the row: H₂O replaces a surface NH₂ with OH, releasing NH₃", "sort": "surface group's replacement", "process": "Steps of this sort occur in a surface's treatment before or during atomic layer deposition. These molecules and this surface are one of many combinations that were calculated for comparison, and need not be a working process.", "equation": "NH₂* + H₂O → OH* + NH₃", "notation": "A star marks what is bound to the surface.", "surface": "Si(100)-(2×1), with one NH₂ and one H on each dimer, and every NH₂ on the same side of the row", "molecules": ["H₂O, water", "NH₃, ammonia"], "series": [{"series": "on several surfaces: H₂O replaces a surface NH₂ with OH, releasing NH₃", "what_changes": "the surface", "here": "Si(100)-(2×1), with one NH₂ and one H on each dimer, and every NH₂ on the same side of the row"}, {"series": "on Si(100)-(2×1), with one NH₂ and one H on each dimer, and every NH₂ on the same side of the row: HY replaces a surface NH₂ with Y, releasing NH₃", "what_changes": "the molecule HY", "here": "H₂O"}], "method": {"slab": "The slab was cut from the bulk crystal, with 7 atomic layers and an H-capped back. The lowest 2 layers and their H are held. The top's arrangement is the lowest in DFT of several that annealing with the learned potential PET-MAD-S proposed. The cell has r²SCAN+rVV10's own lattice constants. For this record DFT relaxed all but the 32 held atoms of the slab's 88 (Si₅₆N₄H₂₈), in a periodic cell of 10.87 by 10.87 Å at 90° (1.18 nm²) that is 25 Å high. Any DFT that went into making the slab beforehand, as for its lattice constants, was done in our DFT code, another plane-wave PAW code.", "dft": "Plane-wave PAW DFT in VASP 6.6.1, with a cutoff of 500 eV, a 2×2 mesh of k-points shifted from Γ by 0.5 and 0.5 of a step, Gaussian smearing of 0.01 eV and a dipole correction. Each gas is one molecule in a box, at the same cutoff. The PAW datasets are VASP's H_GW, N_GW_new, O_GW_new and Si, whose projectors are applied in real space on slabs. Structures were converged on r²SCAN+rVV10's own forces, to 0.03 eV/Å unless a doubt says otherwise, by our optimiser, in which a learned potential only chooses the next point. Each energy is then a single point from a fresh start, with its total moment held at a whole number. Where a closed shell on a slab had orbitals that polarise easily, or a narrow gap, a start with opposed moments was tried too, and a triplet if that won, if the gap was narrow or, in r²SCAN+rVV10, if one atom had filled and empty levels close together. A molecule with a small gap was tried at other total moments. Other methods began from r²SCAN+rVV10's moments, and on a slab kept an open shell's total. The lowest state is given, and that search can miss a lower one. The values in HSE06-D3(BJ), rev-vdW-DF2 and RPBE are such single points on r²SCAN+rVV10's structures, and not those methods' own minima or saddles. RPBE has no dispersion term, so can put a state that dispersion binds, as it does a large adsorbed molecule, far too high. Short launches in RPBE start each run, seed its spins, and print the charges of r²SCAN+rVV10's orbitals, which they then hold still. Their energies and forces, of which VASP can warn, aren't used.", "search": "Paths were searched with the potential PET-MAD (PET-MAD-S 1.6, learned from r²SCAN without spin), with D3(BJ) added. From 1 choice of reacting atoms it relaxed 195 poses with the bonds half made, tried to climb from 7 of them to saddles, and drove the bonds from 20 other starts, and found 27 paths, repeats included. A second learned potential made 120 further searches for saddles and relaxed 200 poses of the adsorbed gas. 2 of the lowest paths were then tried in DFT. The record gives one that runs downhill from the gas if there is one, and otherwise the lowest, preferring those without side reactions. Each saddle has a negative curvature in DFT, and was followed down on both sides. A lower path, or another reaction altogether, may exist. Any barrier between the gas and the path's start wasn't searched for in DFT.", "clusters": "A value “on a cluster” is the slab's in HSE06-D3(BJ), plus the named method's less HSE06-D3(BJ)'s on H13NOSi4, which is cut from each structure around the reacting atoms, with H on its 8 cut bonds. A gas is its own cluster. Those runs are PySCF's, all-electron and scalar-relativistic (X2C), with density fitting and no counterpoise correction. The functionals are in x2c-TZVPPall with added diffuse functions, and the VV10 and rVV10 terms are evaluated on densities that were converged without them. CCSD(T) is on restricted Hartree–Fock orbitals in x2c-TZVPPall, with a frozen core, and without the empty natural orbitals that MP2 and HSE06 hardly fill. MP2 adds those orbitals and the step to x2c-QZVPPall with diffuse functions, without extrapolating. Whatever the cluster leaves out, such as most of a molecule's binding by dispersion, stays the hybrid's. As a test of the cut, the change from r²SCAN+rVV10 to HSE06-D3(BJ) in the barrier differs by 0.01 eV between cluster and slab, or 1% of that value. In six other cases, ωB97M-V's values on a cluster lay a mean 0.07 eV (6%) from its values on the whole slab in our DFT code, mostly binding more, and 0.19 eV (25%) for one adsorption.", "zero_point_terms": "They are harmonic, from the vibrations of 11 atoms at and around the reacting bonds, with all the others held. Each is for r²SCAN+rVV10's own states, and needn't suit a method whose value is between others. DFT's are from central differences of 0.03 Å, which soften the turning of an X–H, so that a free H₂'s or HF's reads up to about 200i cm⁻¹. "}, "known_errors": ["This sort of step hasn't been checked against measurements. Where 17 of our saddles' energies from the gas were set against experiments, mostly for small molecules on silicon and metals, r²SCAN+rVV10 was off by 0.38 eV on average (70% of their mean size), and too low in 16. On the same structures the error was 0.30 eV (55%) in rev-vdW-DF2, 0.28 eV (51%) in RPBE. These checks, and any counts of repeated searches, are from calculations in our DFT code, another code. On our DFT code's structures for 81 cases, VASP's barriers and energies differed from that code's by a mean 0.016 eV in r²SCAN+rVV10 (1.4% of their mean size), by 0.009 eV or less in HSE06-D3(BJ) and RPBE (under 1%), and by 0.031 eV in rev-vdW-DF2 (3%). In the 38 quickest of 64 cases that were repeated whole, r²SCAN+rVV10's values differed by a median 0.013 eV (1%). But three of those searches ended with another path or site, and had values up to fourfold, or 1.5 eV, apart.", "In 97 random steps of this kind, searched with one potential, a second search with twice the tries found a path more than 0.1 eV lower, or one with no barrier, in 16, where barriers averaged 0.9 eV. Three slower ones hadn't ended, and neither search can find a mechanism that wasn't among its routes.", "In our DFT code, a finer k-mesh moved barriers and reaction energies by under 0.01 eV on average (under 1%), and by 0.17 eV at most.", "Energies are electronic ones, extrapolated to no smearing, with no zero-point, thermal or entropy terms and no spin–orbit coupling. They hold for this slab and coverage, and the slab's size wasn't varied for this case."], "reacting_bonds": {"site_and_mechanism": "in place of an NH₂ bonded to one Si, with the molecule's hydrogen going straight to the NH₂", "bonds_to_form": ["H90–N86", "Si56–O89"], "bonds_to_break": ["O89–H90"], "bonds_free_to_break_or_stay": ["Si56–N86"]}, "outcome": "Two saddles were found on the path.", "values": [{"quantity": "barrier", "definition": "The energy of saddle 1 less that of the path's start. It's the path's largest rise from a minimum to a later saddle.", "eV": {"r²SCAN+rVV10": 0.9, "CCSD(T) on a cluster": 1.06, "HSE06-D3(BJ)": 0.99, "rev-vdW-DF2": 0.8, "RPBE": 1.05, "ωB97M-V on a cluster": 0.98}, "agreement": "The slab's 3 methods with dispersion span 0.19 eV, or 21% of r²SCAN+rVV10's value.", "zero_point_term_to_add_eV": {"r²SCAN+rVV10": -0.02}}, {"quantity": "saddle's energy from the gas", "definition": "The energy of saddle 1 less that of the reactants apart. It's negative where the saddle lies below the gas's level.", "eV": {"r²SCAN+rVV10": 0.35, "CCSD(T) on a cluster": 0.59, "HSE06-D3(BJ)": 0.47, "rev-vdW-DF2": 0.28, "RPBE": 0.85, "ωB97M-V on a cluster": 0.5}, "agreement": "The slab's 3 methods with dispersion agree on the sign, and span 0.19 eV, or 54% of r²SCAN+rVV10's value. RPBE, without dispersion, has the same sign as r²SCAN+rVV10.", "zero_point_term_to_add_eV": {"r²SCAN+rVV10": 0.07}}, {"quantity": "reverse barrier", "definition": "The energy of saddle 1 less that of the path's end. It's the largest such rise on the way back from the path's end.", "eV": {"r²SCAN+rVV10": 0.99, "CCSD(T) on a cluster": 1.16, "HSE06-D3(BJ)": 1.01, "rev-vdW-DF2": 0.85, "RPBE": 0.98, "ωB97M-V on a cluster": 1.09}, "agreement": "The slab's 3 methods with dispersion span 0.16 eV, or 16% of r²SCAN+rVV10's value.", "zero_point_term_to_add_eV": {"r²SCAN+rVV10": -0.03}}, {"quantity": "adsorption energy", "definition": "The energy of the path's start less that of the reactants apart. It's negative where the gas binds, before it reacts. Only places near the reacting sites were searched.", "eV": {"r²SCAN+rVV10": -0.55, "CCSD(T) on a cluster": -0.48, "HSE06-D3(BJ)": -0.52, "rev-vdW-DF2": -0.52, "RPBE": -0.2, "ωB97M-V on a cluster": -0.49}, "agreement": "The slab's 3 methods with dispersion agree on the sign, and span 0.03 eV, or 5% of r²SCAN+rVV10's value. RPBE, without dispersion, has the same sign as r²SCAN+rVV10.", "zero_point_term_to_add_eV": {"r²SCAN+rVV10": 0.09}}, {"quantity": "reaction energy", "definition": "The energy of the products apart less that of the reactants apart. It's negative where the step releases energy. The surface after was relaxed from this path's end, and may not be in its lowest form.", "eV": {"r²SCAN+rVV10": -0.44, "CCSD(T) on a cluster": -0.4, "HSE06-D3(BJ)": -0.37, "rev-vdW-DF2": -0.41, "RPBE": -0.45, "ωB97M-V on a cluster": -0.41}, "agreement": "The slab's 3 methods with dispersion agree on the sign, and span 0.07 eV, or 16% of r²SCAN+rVV10's value. RPBE, without dispersion, has the same sign as r²SCAN+rVV10.", "zero_point_term_to_add_eV": {"r²SCAN+rVV10": 0.04}}, {"quantity": "reaction energy before anything leaves", "definition": "The energy of the path's end less that of the reactants apart.", "eV": {"r²SCAN+rVV10": -0.64, "CCSD(T) on a cluster": -0.57, "HSE06-D3(BJ)": -0.55, "rev-vdW-DF2": -0.57, "RPBE": -0.13, "ωB97M-V on a cluster": -0.59}, "agreement": "The slab's 3 methods with dispersion agree on the sign, and span 0.09 eV, or 14% of r²SCAN+rVV10's value. RPBE, without dispersion, has the same sign as r²SCAN+rVV10.", "zero_point_term_to_add_eV": {"r²SCAN+rVV10": 0.1}}, {"quantity": "desorption energy of what leaves", "definition": "The energy of the products apart less that of the path's end. It includes the surface's relaxation afterwards, and no barrier to it was searched for.", "eV": {"r²SCAN+rVV10": 0.2, "CCSD(T) on a cluster": 0.17, "HSE06-D3(BJ)": 0.18, "rev-vdW-DF2": 0.16, "RPBE": -0.32, "ωB97M-V on a cluster": 0.19}, "agreement": "The slab's 3 methods with dispersion agree on the sign, and span 0.04 eV, or 20% of r²SCAN+rVV10's value. RPBE, without dispersion, has the opposite sign to r²SCAN+rVV10.", "zero_point_term_to_add_eV": {"r²SCAN+rVV10": -0.06}}], "rate_constants": {"about": "log₁₀ of rates in s⁻¹ over one saddle at one site, by harmonic transition-state theory. Each takes its method's energies, and r²SCAN+rVV10's quantum vibrations of the atoms that the zero-point terms cover, with those under 50 cm⁻¹ raised to that. The spread is that of the methods with dispersion. It isn't the whole error, since tunnelling, other paths, anharmonic motion and the other atoms' entropy are left out. None is given where a barrier is too low for the theory, or from a molecule that the method binds by under 3kT. They haven't been checked against measurements, and aren't rates of growth or etching.", "tables": [{"of": "From the gas over saddle 1. It's for a free site and an ideal gas at 1 Torr, and holds while adsorbed molecules mostly desorb again. None is given where they would mostly fill the site.", "rates": [{"celsius": 100, "log10_per_second": {"r²SCAN+rVV10": -3.7, "CCSD(T) on a cluster": -6.8, "HSE06-D3(BJ)": -5.2, "rev-vdW-DF2": -2.7, "RPBE": -10.4, "ωB97M-V on a cluster": -5.6}, "spread_in_decades": 4.1}, {"celsius": 200, "log10_per_second": {"r²SCAN+rVV10": -2.6, "CCSD(T) on a cluster": -5.1, "HSE06-D3(BJ)": -3.8, "rev-vdW-DF2": -1.8, "RPBE": -7.9, "ωB97M-V on a cluster": -4.1}, "spread_in_decades": 3.3}, {"celsius": 300, "log10_per_second": {"r²SCAN+rVV10": -1.8, "CCSD(T) on a cluster": -3.9, "HSE06-D3(BJ)": -2.8, "rev-vdW-DF2": -1.2, "RPBE": -6.2, "ωB97M-V on a cluster": -3.1}, "spread_in_decades": 2.7}, {"celsius": 400, "log10_per_second": {"r²SCAN+rVV10": -1.3, "CCSD(T) on a cluster": -3.1, "HSE06-D3(BJ)": -2.2, "rev-vdW-DF2": -0.8, "RPBE": -5.1, "ωB97M-V on a cluster": -2.4}, "spread_in_decades": 2.3}]}, {"of": "From the path's start over saddle 1. The molecule can desorb instead, so this doesn't rank gases by how readily they react.", "rates": [{"celsius": 100, "log10_per_second": {"r²SCAN+rVV10": -0.1, "CCSD(T) on a cluster": -2.3, "HSE06-D3(BJ)": -1.2, "rev-vdW-DF2": 1.2, "RPBE": -2.1, "ωB97M-V on a cluster": -1.2}, "spread_in_decades": 3.5}, {"celsius": 200, "log10_per_second": {"r²SCAN+rVV10": 2.3, "CCSD(T) on a cluster": 0.6, "HSE06-D3(BJ)": 1.5, "rev-vdW-DF2": 3.4, "RPBE": null, "ωB97M-V on a cluster": 1.5}, "spread_in_decades": 2.8}, {"celsius": 300, "log10_per_second": {"r²SCAN+rVV10": 3.9, "CCSD(T) on a cluster": 2.5, "HSE06-D3(BJ)": 3.2, "rev-vdW-DF2": 4.8, "RPBE": null, "ωB97M-V on a cluster": 3.2}, "spread_in_decades": 2.3}, {"celsius": 400, "log10_per_second": {"r²SCAN+rVV10": 5.0, "CCSD(T) on a cluster": 3.9, "HSE06-D3(BJ)": 4.4, "rev-vdW-DF2": 5.8, "RPBE": null, "ωB97M-V on a cluster": 4.4}, "spread_in_decades": 1.9}]}, {"of": "Backwards from the path's end over saddle 1. The molecule can desorb instead, so this doesn't rank gases by how readily they react.", "rates": [{"celsius": 100, "log10_per_second": {"r²SCAN+rVV10": -1.3, "CCSD(T) on a cluster": -3.6, "HSE06-D3(BJ)": -1.6, "rev-vdW-DF2": 0.5, "RPBE": null, "ωB97M-V on a cluster": -2.7}, "spread_in_decades": 4.1}, {"celsius": 200, "log10_per_second": {"r²SCAN+rVV10": 1.3, "CCSD(T) on a cluster": null, "HSE06-D3(BJ)": null, "rev-vdW-DF2": null, "RPBE": null, "ωB97M-V on a cluster": 0.3}}]}]}, "notes": ["A separate search over sites and conformers found no product of this equation alone that lies more than 0.05 eV below this path's.", "HSE06-D3(BJ)'s exact exchange is on VASP's coarser grid (PRECFOCK = Fast). "], "states": {"about": "All of these are r²SCAN+rVV10's, unless a key names another method. An atom's number is its place in the cell, and a bonded neighbour is any atom within about 1.3 times the sum of the covalent radii, which at a saddle can be a mere contact. Energies count from the surface before the step, with any arriving gas far away. An imaginary wavenumber is from DFT's curvature along a direction that the optimiser's model gave, so its size is roughly a lower limit. Stiff vibrations are the harmonic ones above 1300 cm⁻¹, of the atoms around the reacting bonds alone. A slab's gap and edges are those of the whole thin slab at its k-points, surface states and underside included, so they aren't the material's own. Those points omit Γ, so they can overstate even the slab's gap, and serve only to compare states. Where a molecule has no bound empty level, its LUMO is a state of its box. The dipole is the whole cell's, and is positive where its positive end is on top. Bader's charges are left out where their basins were doubtful, and on a slab with covalent bonds between like atoms, where their signs can mislead. Hirshfeld's are on another scale, and are usually several times smaller. ", "in_order": [{"state": "the surface before the step", "is": "a minimum", "lengths_Å": {"Si56–N86": 1.74}, "stiff_vibrations_per_cm": [1566, 2124, 3480, 3567], "bonded_neighbours_Å": {"Si56": "N86 1.74, Si48 2.36, Si47 2.37, Si51 2.42", "N86": "H88 1.01, H87 1.01, Si56 1.74"}, "hirshfeld_charges_e": {"Si56": 0.15, "N86": -0.3}, "gap_eV": {"r²SCAN+rVV10": 1.52, "HSE06-D3(BJ)": 1.96}, "band_edges_from_the_vacuum_eV": {"r²SCAN+rVV10": {"highest_filled": -4.53, "lowest_empty": -3.02}, "HSE06-D3(BJ)": {"highest_filled": -4.82, "lowest_empty": -2.86}}, "dipole_e_Å": 0.43}, {"state": "the arriving gas", "is": "a molecule of H₂O", "lengths_Å": {"O89–H90": 0.96}, "stiff_vibrations_per_cm": [1629, 3778, 3882], "bonded_neighbours_Å": {"O89": "H90 0.96, H91 0.96", "H90": "O89 0.96"}, "hirshfeld_charges_e": {"O89": -0.31, "H90": 0.15}, "homo_lumo_gap_eV": {"r²SCAN+rVV10": 7.19, "HSE06-D3(BJ)": 7.95}}, {"state": "the path's start", "is": "a minimum", "energy_eV": -0.55, "lengths_Å": {"H90–N86": 1.85, "Si56–O89": 3.68, "O89–H90": 0.99, "Si56–N86": 1.77}, "stiff_vibrations_per_cm": [1569, 1655, 2103, 3296, 3432, 3531, 3828], "bonded_neighbours_Å": {"Si56": "N86 1.77, Si47 2.36, Si48 2.36, Si51 2.42", "N86": "H88 1.02, H87 1.02, Si56 1.77", "O89": "H91 0.96, H90 0.99", "H90": "O89 0.99"}, "hirshfeld_charges_e": {"Si56": 0.15, "N86": -0.26, "O89": -0.29, "H90": 0.09}, "gap_eV": {"r²SCAN+rVV10": 1.52, "HSE06-D3(BJ)": 1.97}, "dipole_e_Å": 0.22}, {"state": "saddle 1", "is": "a saddle", "energy_eV": 0.35, "lengths_Å": {"H90–N86": 1.09, "Si56–O89": 2.4, "O89–H90": 1.53, "Si56–N86": 1.88}, "angles_deg": {"O89–H90–N86": 135, "Si56–N86–H90": 92, "H90–O89–Si56": 64, "N86–Si56–O89": 68}, "imaginary_wavenumber_per_cm": 298, "stiff_vibrations_per_cm": [1572, 1631, 2116, 2400, 3245, 3477, 3788], "bonded_neighbours_Å": {"Si56": "N86 1.88, Si48 2.35, Si51 2.39, Si47 2.40", "N86": "H88 1.02, H87 1.03, H90 1.09, Si56 1.88", "O89": "H91 0.96", "H90": "N86 1.09"}, "hirshfeld_charges_e": {"Si56": 0.17, "N86": -0.16, "O89": -0.34, "H90": 0.09}, "gap_eV": {"r²SCAN+rVV10": 1.55, "HSE06-D3(BJ)": 1.99}, "dipole_e_Å": 0.51}, {"state": "intermediate 1", "is": "a minimum", "energy_eV": -0.46, "lengths_Å": {"H90–N86": 1.02, "Si56–O89": 1.7, "O89–H90": 2.54, "Si56–N86": 2.1}}, {"state": "saddle 2", "is": "a saddle", "energy_eV": -0.33, "lengths_Å": {"H90–N86": 1.01, "Si56–O89": 1.69, "O89–H90": 2.52, "Si56–N86": 2.56}, "angles_deg": {"O89–H90–N86": 77, "Si56–N86–H90": 109, "H90–O89–Si56": 90, "N86–Si56–O89": 68}, "stiff_vibrations_per_cm": [1620, 1638, 2060, 3399, 3514, 3559, 3774], "bonded_neighbours_Å": {"Si56": "O89 1.69, Si48 2.37, Si47 2.38, Si51 2.45", "N86": "H90 1.01, H88 1.02, H87 1.02", "O89": "H91 0.96, Si56 1.69", "H90": "N86 1.01"}, "hirshfeld_charges_e": {"Si56": 0.18, "N86": -0.22, "O89": -0.29, "H90": 0.11}, "gap_eV": {"r²SCAN+rVV10": 1.52, "HSE06-D3(BJ)": 1.96}, "dipole_e_Å": 0.5}, {"state": "the path's end", "is": "a minimum", "energy_eV": -0.64, "lengths_Å": {"H90–N86": 1.01, "Si56–O89": 1.68, "O89–H90": 2.33, "Si56–N86": 3.63}, "stiff_vibrations_per_cm": [1627, 1673, 2109, 3417, 3535, 3562, 3785], "bonded_neighbours_Å": {"Si56": "O89 1.68, Si48 2.35, Si47 2.37, Si51 2.41", "N86": "H88 1.01, H90 1.01, H87 1.02", "O89": "H91 0.96, Si56 1.68", "H90": "N86 1.01"}, "hirshfeld_charges_e": {"Si56": 0.17, "N86": -0.27, "O89": -0.29, "H90": 0.08}, "gap_eV": {"r²SCAN+rVV10": 1.52, "HSE06-D3(BJ)": 1.97}, "dipole_e_Å": 0.51}, {"state": "the surface after the step", "is": "a minimum", "lengths_Å": {"Si56–O89": 1.66}, "stiff_vibrations_per_cm": [2123, 3661], "bonded_neighbours_Å": {"Si56": "O89 1.66, Si47 2.36, Si48 2.36, Si51 2.42", "O89": "H91 0.97, Si56 1.66"}, "hirshfeld_charges_e": {"Si56": 0.17, "O89": -0.31}, "gap_eV": {"r²SCAN+rVV10": 1.53, "HSE06-D3(BJ)": 1.97}, "band_edges_from_the_vacuum_eV": {"r²SCAN+rVV10": {"highest_filled": -4.65, "lowest_empty": -3.13}, "HSE06-D3(BJ)": {"highest_filled": -4.96, "lowest_empty": -2.98}}, "dipole_e_Å": 0.36}, {"state": "the leaving gas", "is": "a molecule of NH₃", "lengths_Å": {"H90–N86": 1.01}, "stiff_vibrations_per_cm": [1661, 1662, 3446, 3568, 3569], "bonded_neighbours_Å": {"N86": "H88 1.01, H90 1.01, H87 1.01", "H90": "N86 1.01"}, "hirshfeld_charges_e": {"N86": -0.3, "H90": 0.1}, "homo_lumo_gap_eV": {"r²SCAN+rVV10": 6.21, "HSE06-D3(BJ)": 6.75}}]}, "structures": {"about": "Positions in Å of the reacting groups and the atoms that hold them, with the vacuum along +z. The slab is periodic in its plane, so two bonded atoms may be printed a cell apart. The minima and saddles are r²SCAN+rVV10's.", "the path's start": "Si47 -1.28 1.28 13.68; Si48 1.45 4.02 13.78; Si51 2.20 0.50 14.92; Si56 0.49 2.21 14.94; N86 0.06 2.57 16.61; H87 -0.53 1.86 17.03; H88 -0.40 3.47 16.75; O89 2.55 2.88 17.91; H90 1.66 2.69 17.52; H91 3.06 2.08 17.77", "saddle 1": "Si47 -1.23 1.30 13.67; Si48 1.45 4.05 13.78; Si51 2.20 0.45 14.92; Si56 0.58 2.21 14.96; N86 -0.33 2.49 16.57; H87 -0.88 1.66 16.86; H88 -0.95 3.29 16.55; O89 2.05 2.95 16.70; H90 0.60 2.69 17.10; H91 2.69 2.32 17.05", "saddle 2": "Si47 -1.23 1.28 13.76; Si48 1.42 3.99 13.78; Si51 2.24 0.48 14.86; Si56 0.53 2.21 15.07; N86 -1.56 3.21 16.17; H87 -1.74 2.35 16.68; H88 -2.43 3.52 15.74; O89 0.72 2.39 16.74; H90 -1.28 3.92 16.84; H91 1.40 1.78 17.07", "the path's end": "Si47 -1.28 1.30 13.79; Si48 1.45 4.02 13.71; Si51 2.24 0.48 14.90; Si56 0.57 2.21 14.94; N86 -2.63 2.92 16.48; H87 -2.37 2.05 16.94; H88 -3.40 3.33 17.00; O89 0.35 2.72 16.52; H90 -1.83 3.54 16.58; H91 0.07 2.03 17.13"}, "run_times": ["search for the step's paths with the learned potential PET-MAD and D3(BJ) (91 atoms): 1,326 s on 16 vCPUs (AMD EPYC).", "first guesses at the step's saddles with the learned potential PET-MAD and D3(BJ) (91 atoms): 311 s on 16 vCPUs (AMD EPYC).", "searches for saddles and their ends with a learned potential, and not DFT, 3 runs (91 atoms): 5 to 257 s each on one shared H100.", "relaxations with a learned potential, and not DFT, 2 runs (87 to 91 atoms): 15 to 31 s each on one shared H100.", "checks of the proposed structures with the learned potential PET-MAD and D3(BJ), 2 runs (91 atoms): 34 to 87 s each on 8 vCPUs (AMD EPYC, Intel Xeon).", "search for the lowest product with the learned potential PET-MAD and D3(BJ) (91 atoms): 167 s on 16 vCPUs (Intel Xeon).", "single points of a molecule or a capped cluster in HSE06-D3(BJ), ωB97M-V, r²SCAN+rVV10, in a triple-zeta basis, in PySCF, 8 runs (3 to 19 atoms): 12 to 127 s each on 8 vCPUs (AMD EPYC, Intel Xeon).", "CCSD(T) of a molecule or a capped cluster in a triple-zeta basis, with MP2 in a quadruple-zeta one, in PySCF, 8 runs (3 to 19 atoms): 7 to 307 s each on 8 vCPUs (AMD EPYC, Intel Xeon)."]}